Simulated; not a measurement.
{"film": "amorphous In–Zn oxide (In:Zn = 1:2)", "defect": "an oxygen vacancy", "method": "Plane-wave PAW DFT in VASP 6.6.1, with the potentials In_d, Ga_d_GW, Zn, O and H, at 450 eV, in a periodic amorphous cell of about 72 metal atoms, made self-consistent at the one k-point (¼, ¼, ¼). Each run begins with a rough one in PBEsol, which in a charged cell gives a BRMIX warning, as it starts from neutral atoms. Every run is a single point at a structure that r²SCAN relaxed in our DFT code, in a cell that a learned potential had quenched. A defect's structure is a minimum from a search about one site. It needn't be the lowest there, nor its charge the stable one. The cell has one defect for about 100 O, and a uniform background cancels any charge. Its O are matched to the perfect film's by the least movement, which also names any vacant site, and a distance from the defect is from the nearest of that site and its H. r²SCAN and LAK are meta-GGAs, and HSE06 is a screened hybrid. A quadrupole coupling, as NMR sees it, is C_Q = eQV_zz/h, where V_zz is the largest principal value in size of the electric field gradient at the nucleus, with the atoms at rest and no spin. η is that tensor's asymmetry, from 0 to 1, and near 1 the sign of C_Q means little. Q is 2.85783 for ²H, −25.58 for ¹⁷O, 772 for ¹¹⁵In, 107 for ⁷¹Ga and 122 for ⁶⁷Zn, in mb (Pyykkö, Mol. Phys. 116, 1328, 2018), the last good to 8%. The cores are frozen, so their polarisation is left out. The atoms described are any H, any hydroxyl's O, the nearest metal to any H on metal and, where electrons are trapped, the nearby metal or pair of metals whose spheres gain most s electrons in r²SCAN. Beside an H, those must also match the metals that hold the electrons in our DFT code. If that leaves no O or no metal, the most changed one is added, which is that within 4 Å whose 1s level the defect moves most, up or down. In, Ga and Zn count as bonded to O within 2.65, 2.35 and 2.5 Å, and to H within 2.45, 2.2 and 2.25, and H to O within 1.3.", "film's_making": "The film is modelled by 7 cubic, periodic and stoichiometric cells of 156 atoms, with no surface and no hydrogen of their own. A learned potential cooled each from a melt, at 10 K/ps from 1,900 to 700 K, at no pressure. 1 more of this film's cells was dropped for beginning to crystallise. r²SCAN relaxed the cells to zero pressure, though a cube keeps a shear stress of about 1 GPa, and aged them: it put a vacancy (neutral, and +2) or a proton at each O, or a hydride beside each metal atom, relaxed, undid that and relaxed again, and kept any form that was over 0.04 eV lower with no O–O or metal–metal bond. A wider search can still find lower ones. A sputtered or ALD film isn't made so, and its structure may differ.", "known_errors": "Against PySCF's r²SCAN with all electrons in 11 small molecules, the gradients at In, Ga and Zn were on average 10 to 12% too small with the usual potentials, and 2 to 4% with semicore ones, which free the next s and p shells. With either they were about 4% too small at O, and 3% too large at H. In four cells of amorphous InGaZnO₄, semicore potentials raised In's by 10%, Ga's by 9% and Zn's by 4%. No value here is corrected for that. In five defects' cells with the usual potentials, a cutoff of 600 eV or four k-points moved an element's in r²SCAN by under 1% on average. No larger cell was tried, and no second code has repeated a film.", "lab_check": "Against seven measured couplings of Zn, Ga and O in crystalline oxides and hydroxides, r²SCAN's median miss was 20%, which misses our bar of 15%, LAK's 20% and HSE06's 18%. r²SCAN's were 20 to 26% too small at three Ga, 43% at the one Zn, and up to 17% too large at three O. With semicore potentials, which we tried afterwards, its median miss was 18%. We found none at In or H, or in a film.", "series": "Quadrupole couplings: oxygen vacancies in amorphous In–Zn oxide (In:Zn = 1:2)", "cell": {"name": "cell 1, site 131", "atoms_with_no_defect": "In24 Zn48 O84", "side_Å": 12.46, "film's_density_g/cm³": 6.17}, "charge": "+2", "metals_about_the_vacant_site_in_the_perfect_film": "In3Zn2", "atoms_within_4_Å_of_the_defect_or_described_below,_by_their_numbers_in_this_cell,_xyz_in_Å": "the vacant site: 0.00 0.00 0.00; O 139: -1.87 -0.29 1.03; Zn 35: -0.45 0.74 -2.00; O 83: -0.44 -1.34 -1.87; In 8: 1.73 1.46 0.68; In 23: -0.26 -0.75 2.28; O 127: 1.30 1.51 -1.39; Zn 48: -2.07 -1.04 -0.72; In 2: 1.56 -1.69 -1.26; O 91: 2.67 -0.29 -0.13; O 146: 1.32 -1.88 1.57; O 94: 0.98 0.93 2.65; O 140: -1.31 2.40 -1.24; O 131: 0.37 3.19 0.92; Zn 58: -1.74 2.81 0.71; O 151: -2.89 0.13 -2.26; Zn 68: 3.25 0.72 -1.79; In 11: 0.54 3.57 -1.24; Zn 40: 0.57 -3.65 1.16; Zn 69: -0.12 2.57 2.90; O 130: 1.01 -3.69 -0.71; O 79: 2.28 -0.85 -3.09", "nuclei": [{"nucleus": "¹⁷O of atom 83", "is": "the most changed O within 4 Å", "neighbours_(and_how_many_O_each_metal_has)": "Zn at 2.02 Å (4 O), Zn at 2.06 Å (4 O), Zn at 2.09 Å (4 O), In at 2.12 Å (5 O)", "from_the_defect_Å": 2.34, "in_the_perfect_film": "Zn at 1.90 Å (4 O), Zn at 2.01 Å (5 O), In at 2.10 Å (5 O)", "moved_from_there_Å": 0.35, "in_the_perfect_film_in_r²SCAN": {"C_Q_MHz": 3.56, "η": 0.51}, "C_Q_MHz": {"r²SCAN": 3.5, "LAK": 3.3, "HSE06": 3.66}, "η": {"r²SCAN": 0.5, "LAK": 0.59, "HSE06": 0.42}}, {"nucleus": "¹¹⁵In of atom 8", "is": "the most changed metal within 4 Å", "neighbours": "O at 2.05, 2.11, 2.15, 2.17 and 2.21 Å; nearest metal Zn at 2.99 Å", "from_the_defect_Å": 2.37, "in_the_perfect_film": "O at 2.10, 2.15, 2.17, 2.22, 2.25 and 2.26 Å; nearest metal Zn at 3.01 Å", "moved_from_there_Å": 0.16, "in_the_perfect_film_in_r²SCAN": {"C_Q_MHz": -151, "η": 0.69}, "C_Q_MHz": {"r²SCAN": 229, "LAK": 227, "HSE06": 242}, "η": {"r²SCAN": 0.98, "LAK": 0.97, "HSE06": 1.0}}], "other_atoms_within_4_Å": {"columns": "the atom (and its neighbours), its distance from the defect in Å, C_Q in MHz in the perfect film in r²SCAN, the same here in r²SCAN, LAK and HSE06, and η here in r²SCAN", "rows": ["O 139 (In2Zn, was In3Zn) 2.16 2.39 4.36 4.03 4.64 0.65", "Zn 35 (4 O) 2.18 -17.0 -12.5 -12.8 -12.8 0.89", "In 23 (4 O, was 5 O) 2.41 211 175 173 186 0.77", "O 127 (In2Zn2) 2.43 1.78 -1.64 -1.57 -1.75 0.84", "Zn 48 (4 O, was 5 O) 2.43 22.1 20.0 20.4 20.5 0.61", "In 2 (5 O) 2.62 -250 215 212 227 0.74", "O 91 (In3Zn) 2.69 1.66 1.55 1.40 1.72 0.74", "O 146 (InZn2, was In2Zn2) 2.78 -1.67 -2.51 -2.39 -2.69 0.82", "O 94 (In3Zn) 2.97 2.43 1.46 1.45 1.45 0.34", "O 140 (In2Zn2) 3.00 1.95 1.62 1.39 1.80 0.69", "O 131 (In2Zn3) 3.34 2.46 2.18 2.05 2.32 0.51", "Zn 58 (5 O) 3.38 15.6 16.7 17.1 16.7 0.17", "O 151 (InZn3) 3.67 2.53 2.22 2.14 2.30 0.76", "Zn 68 (5 O) 3.78 -29.0 -30.1 -30.7 -31.0 0.89", "In 11 (6 O) 3.82 47 55 55 59 0.48", "Zn 40 (4 O) 3.87 29.5 31.3 31.9 31.6 0.09", "Zn 69 (4 O) 3.88 21.8 22.8 23.3 23.2 0.44", "O 130 (InZn3) 3.89 -2.67 -3.03 -2.90 -3.16 0.09", "O 79 (InZn3) 3.93 2.00 2.12 1.92 2.26 0.86"]}, "run_times": ["r²SCAN ground state, with core levels and field gradients, in VASP, 2 runs (155 to 156 atoms): 585 to 653 s each on 16 vCPUs (AMD EPYC).", "LAK ground state, with core levels and field gradients, in VASP (155 atoms): 831 s on 16 vCPUs (AMD EPYC).", "HSE06 ground state, with core levels and field gradients, in VASP (155 atoms): 2,751 s on 16 vCPUs (AMD EPYC)."]}